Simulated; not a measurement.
{"property": "adsorption energy", "adsorbate": "NO", "adsorbate_name": "nitric oxide", "adsorbate_formula": "NO", "surface": "bare rutile SnO₂(110)", "series": ["Adsorption of light diatomic gases on bare rutile SnO₂(110), changing the molecule", "Adsorption of NO on bare oxides, changing the oxide", "Adsorption of NO on rutile SnO₂(110), changing how the surface is ended"], "definition": "The energy of the slab with one adsorbate, less those of the relaxed clean slab and the free adsorbate, so that a negative one means binding. It has no zero-point, thermal or spin–orbit term.", "method": "Plane-wave PAW DFT, with a dipole correction and Gaussian smearing of 0.01 eV, extrapolated to none. r²SCAN+rVV10 relaxed the slabs at a cutoff of 570 eV with the Γ point. rev-vdW-DF2, RPBE-D3 and HSE06-D3 are self-consistent single points on those structures, at 510 eV. D3 is the dftd3 library's, with zero damping for RPBE and Becke–Johnson damping for HSE06. The free adsorbate is in a box, at Γ. The DFT code's cutoffs are the middle of a smooth edge, and its single points have its search for lower electronic states. Its runs with the adsorbate are spin-polarised, with the total moment held. This state may have a partly filled band, so it and the clean slab also had single points with a Γ-centred 3×3 mesh, with a free moment, which ended at 0.0 μB. Those raise its energy in r²SCAN+rVV10 by 0.31 eV (35% of the first value), and give the values here. A rise from filling a band belongs to this coverage, and would be smaller for a more dilute adsorbate. The structures were relaxed on the first mesh, from which the levels, moments and other properties come too. The lowest few structures were ranked again on the denser mesh, which gives the other relaxed structures' energies.", "slab": "The slab was cut from the bulk crystal, with 4 trilayers, of which the lowest 2 are held. Its back is bare and relaxed. Its cell has 96 O and 48 Sn, and one adsorbate on one side, which is 0.78 per nm².", "search": "The learned potential PET-MAD with D3 proposed poses from 80 starts and 24 further moves. DFT took a few steps in 10 trials, and went on to relax 3. The search was for the whole molecule, and didn't look for its reactions, whose products may lie much lower. Starts were put in contact, so a barrier may lie between the gas and a structure here.", "known_errors": "Against 25 measured energies of small molecules on bare MgO, TiO₂ and ZnO, r²SCAN+rVV10 passed our check. It missed them by 0.12 eV on average (20% of their mean), always binding too strongly, and changes between like cases by 0.08 eV (23%). The other methods' errors in the energies were 9% in rev-vdW-DF2, 17% in RPBE-D3, 24% in HSE06-D3 and 19% in ωB97M-V. None of those adsorbates was a radical or a reactive fragment, so this case counts as unchecked. In 76 adsorptions of molecules on silicon and, less often, its oxide and nitride, mostly weak ones, the mean differences from our values corrected to CCSD(T) were 8% (0.05 eV) for r²SCAN+rVV10, 10% for rev-vdW-DF2, 12% for ωB97M-V, 15% for RPBE-D3 and 17% for HSE06-D3. In 70 random cases, two searches that were at least as thorough as this one differed by over 0.05 eV in five (by up to 1.2 eV, or about 50%), and in a sixth only one of them found a minimum with the molecule whole. So a lower structure is missed in a few per cent or more. In 25 cases, 1.3 to 2 times the area moved the energy by 0.02 eV on average (1%), and 0.19 at most. In 27 cases on nine crystalline faces, a slab half as thick again moved it by 0.01 eV on average (1%) and 0.08 at most, but on rutile TiO₂(110) the thickness moved it by up to 0.3 eV (12%).", "notes": ["Binding on this face changes with the number of layers. On the bare slab, split water is bound about 0.1 eV (6%) more weakly than with five or six."], "doubts": ["Some of these results are doubtful; see the notes after them."], "adsorption_energy_eV": {"r²SCAN+rVV10": -0.59, "rev-vdW-DF2": -0.99, "RPBE-D3": -0.73, "HSE06-D3": null}, "why_null": {"HSE06-D3": "It was run only on the first mesh, which is too coarse for this state."}, "agreement": "The 3 functionals agree on the sign. They span 0.40 eV, or 68% of r²SCAN+rVV10's value.", "energy_from_the_free_adsorbate_on_the_first_mesh_which_is_too_coarse_eV": {"r²SCAN+rVV10": -0.9, "rev-vdW-DF2": -1.3, "RPBE-D3": -1.04, "HSE06-D3": -0.64}, "log10_of_the_desorption_rate_per_s": {"about": "Only an estimate, which takes the binding energy for the barrier. Its prefactor of 1e15 per second is assumed, and could be off by two or three powers of ten. Each 0.1 eV of error in the energy is about another, and r²SCAN+rVV10 mostly binds too strongly, so the true rate is probably higher, and may lie outside the range. A reaction may come first.", "150 °C": {"r²SCAN+rVV10": 8, "range_over_the_functionals": [3, 8]}, "300 °C": {"r²SCAN+rVV10": 10, "range_over_the_functionals": [6, 10]}}, "in_r²SCAN+rVV10": {"geometry": {"about": "A bond here is a distance within 0.4 Å of the sum of two covalent radii, or 0.3 Å with H.", "binding": "Its N is bonded to 1 O of the surface.", "bonds_to_the_surface": {"adsorbate N to surface O (which had bonds to 2 Sn)": {"ang": [1.56], "bond_index_ICOBI": [0.83]}}, "height_of_its_lowest_N_over_the_outermost_O_ang": 1.58, "its_most_changed_bonds_free_and_adsorbed_ang": {"N–O": [[1.146, 1.137]]}, "largest_move_in_the_slab_but_for_H_ang": {"Sn": 0.14}, "shortest_distance_to_its_periodic_images_ang": 10.9}, "parts_of_the_energy_on_the_first_mesh_eV": {"straining_the_slab": 0.77, "straining_the_adsorbate": 0.0, "joining_the_two_in_those_shapes": -1.67}, "rVV10's_term_within_the_whole_eV": -0.13, "bader_charges_e": {"net_on_the_adsorbate's_atoms": 0.3, "at_its_closest_bonds_before_and_after": {"adsorbate N": [0.45, 0.7], "surface O (which had bonds to 2 Sn)": [-1.22, -0.93]}}, "dipole_of_the_free_adsorbate_debye": 0.18, "shift_of_the_vacuum_level_on_adsorption_eV": -0.87, "moments_muB": {"free_adsorbate": 1.0, "clean_slab": 0.0, "slab_with_the_adsorbate": 1.0, "of_which_on_the_adsorbate_by_hirshfeld": 0.01, "largest_on_an_atom_of_the_slab": {"Sn": 0.04}}, "vibrations": {"about": "Harmonic and unscaled. The slab is fixed but for atoms bonded to the adsorbate (unless 6.5 or more times as heavy as their partner), so some modes are partly the slab's. The zero-point change is with all of it fixed. The adsorbed list has only modes with over 12% of their kinetic energy on the adsorbate. Modes against the surface are rough, and those under 100 cm⁻¹ aren't listed.", "free_per_cm": [1957], "adsorbed_per_cm": [1861, 799, 503, 387, 213, 207], "change_of_zero_point_energy_on_adsorption_eV": 0.06}, "other_relaxed_structures": [{"binding": "Its N is bonded to 1 O and 1 Sn of the surface. Within the slab 1 Sn–O bond opened.", "closest_bonds": ["adsorbate N to surface O (which had bonds to 2 Sn), 1.29 Å", "adsorbate N to surface Sn (which had bonds to 6 O), 2.30 Å"], "energy_from_the_same_zero_eV": -0.07}], "structure": {"about": "In Å, from the slab's nearest atom, with z along the outward normal.", "cell_ang": [[11.709, 0.0, 0.0], [4.018, 10.997, 0.0], [0.0, 0.0, 30.0]], "adsorbate": ["N 0.14 0.05 1.56", "O -0.69 -0.53 2.08"], "nearest_atoms_of_the_slab": ["O 0.00 0.00 0.00", "O -2.62 -1.84 -0.05", "Sn 1.37 0.96 -1.31", "Sn -1.39 -0.97 -1.32", "O 2.61 1.82 -0.04", "O 2.49 -0.81 -1.30", "O 0.10 2.61 -1.30", "O -0.11 -2.62 -1.29", "O -2.50 0.80 -1.29", "O -0.01 -0.01 -2.59"]}}, "orbital_levels_from_the_vacuum_eV": {"about": "A thin slab's edges differ from a thick crystal's, and may be those of either face. An empty level within 1.2 eV of the vacuum is left out.", "r²SCAN+rVV10": {"clean_slab_over_the_whole_zone": {"highest_filled": -7.83, "lowest_empty": -6.4}, "free_adsorbate": {"highest_filled": -4.91, "lowest_empty": -3.91}, "with_the_adsorbate_on_the_mesh": {"highest_filled": -5.85, "lowest_empty": -5.78, "shares_of_those_on_the_adsorbate": [0.01, 0.01]}}, "HSE06": {"clean_slab_over_the_whole_zone": {"highest_filled": -8.64, "lowest_empty": -6.22}, "free_adsorbate": {"highest_filled": -5.95, "lowest_empty": -3.13}, "with_the_adsorbate_on_the_mesh": {"highest_filled": -5.8, "lowest_empty": -5.59, "shares_of_those_on_the_adsorbate": [0.01, 0.01]}}}, "notes_on_the_results": {"doubts": ["In HSE06, the DFT code gave the warning gap_may_close for the slab with the adsorbate.", "Its unpaired spin is spread over the slab in r²SCAN+rVV10. A self-trapped state, which could be lower, above all in a hybrid, wasn't searched for.", "With the adsorbate the slab has little or no gap in r²SCAN+rVV10, so the energy may depend more than usual on the cell, the mesh and the functional."]}, "runs_below": "They are those on the slab with its adsorbate, and any that ran out of memory. The references' had like inputs, and are left out with their warnings. The first steps were stopped after six on purpose, which the DFT code can call a failure.", "run_times": ["search for poses with the learned potential PET-MAD-S 1.6.0 and D3 (146 atoms): 1,057 s on 16 vCPUs (AMD EPYC).", "r²SCAN+rVV10 first steps from several poses in the DFT code, 3 runs (146 atoms): 381 to 537 s each on 8 vCPUs (AMD EPYC).", "r²SCAN+rVV10 relaxation, 3 runs (146 atoms): 73 to 589 s each on 8 vCPUs (AMD EPYC, Intel Xeon).", "r²SCAN+rVV10 forces at displaced structures, for vibrations, in the DFT code (146 atoms): 1,566 s on 8 vCPUs (Intel Xeon).", "r²SCAN+rVV10 single point, 2 runs (146 atoms): 450 to 503 s each on 8 vCPUs (AMD EPYC, Intel Xeon).", "rev-vdW-DF2 and RPBE single points (146 atoms): 414 s on 8 vCPUs (Intel Xeon).", "HSE06 single point (146 atoms): 806 s on 16 vCPUs (AMD EPYC).", "r²SCAN+rVV10 single point, 2 runs (146 atoms): 525 to 595 s each on 32 vCPUs (AMD EPYC, Intel Xeon).", "rev-vdW-DF2 single point (146 atoms): 404 s on 32 vCPUs (AMD EPYC).", "RPBE single point (146 atoms): 267 s on 32 vCPUs (AMD EPYC)."]}